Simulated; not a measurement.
{"formula": "RbAgAuCl6", "space_group": "P1", "property": "relaxed structure and formation energy", "method": {"name": "r²SCAN+rVV10", "program": "dft"}, "notes": ["The values with spin–orbit coupling rest on a further run, with no atom moved and the spins started along c. All the others leave it out.", "The hull is built from a list of measured and predicted phases of these elements, in the same method. Most of those were relaxed by a learned potential and then loosely by DFT, which in a few left the potential's cell as it was.", "In our tests the cohesive energies of 22 transition metals missed by 0.4 eV per atom on average, and a compound carries its elements' errors in proportion.", "A label such as Cl1 counts that element's sites, in the structure's order.", "The formation energy is relative to bcc Rb, fcc Ag, fcc Au and Cl₂ molecules.", "Our list of phases has no other structure of this formula, so none was compared.", "Its gap is called direct or indirect in the zone of the magnetic cell, which is twice as large as the crystal's primitive cell and folds its bands.", "Without a U, the gap in r²SCAN+rVV10 of a compound with moments on an open d shell can be several times too narrow.", "r²SCAN+rVV10 can choose the wrong magnetic order, or give one to a crystal that really has none."], "caution": "Some of these results are doubtful; see the notes after them.", "values": {"formation_energy_eV_per_atom": -0.901, "energy_above_hull_meV_per_atom": 80, "cohesive_energy_eV_per_atom": 2.64, "band_gap_eV": 0.59, "gap_is_direct": false, "least_direct_gap_eV": 0.7, "density_g_per_cm3": 3.98, "volume_Å3_per_atom": 27.96, "magnetic_order": "antiferromagnetic", "kind_of_order_is_decided_in_this_method": true, "net_moment_μB_per_formula_unit": 0.0, "formation_energy_with_spin_orbit_eV_per_atom": -0.907, "band_gap_with_spin_orbit_eV": 0.58, "dimensions_of_bonding": 3, "is_polar": true, "nearest_neighbours_Å": {"Au–Cl": 2.29, "Ag–Cl": 2.38, "Rb–Cl": 3.18}, "neighbours": {"Rb": "8 Cl at 3.18 to 3.68 Å [3 more Cl at 4.39 to 4.52 Å]", "Ag": "5 Cl at 2.38 to 2.89 Å [distorted AgCl₅ square pyramid]", "Au": "4 Cl (2 at 2.29 and 2 at 2.32 Å) [AuCl₄ square, angles 87 to 93°]", "Cl1": "1 Au at 2.29 Å, 1 Ag at 2.89 Å and 1 Rb at 3.18 Å", "Cl2 and Cl5": "1 Ag at 2.38 to 2.42 Å and 2 Rb at 3.21 to 3.55 Å", "Cl3 and Cl6": "1 Au at 2.32 Å, 1 Ag at 2.47 to 2.69 Å (Au–Cl–Ag 93 to 100°) and 1 Rb at 3.33 to 3.68 Å", "Cl4": "1 Au at 2.29 Å and 1 Rb at 3.50 Å"}, "shortest_distances_of_other_pairs_Å": {"Ag–Au": 3.66}, "lowest_mixture_of_other_formulas": [{"formula": "RbAuCl4", "space_group": "C2/c", "share_of_atoms": 0.667, "formation_energy_eV_per_atom": -1.184, "structure_is_from": "the Materials Project"}, {"formula": "Ag3Cl5", "space_group": "C2/m", "share_of_atoms": 0.296, "formation_energy_eV_per_atom": -0.621, "structure_is_by_analogy": true}, {"formula": "Cl2", "space_group": "Cmce", "share_of_atoms": 0.037, "formation_energy_eV_per_atom": -0.207, "structure_is_from": "the Materials Project"}], "energy_above_that_mixture_meV_per_atom": 80}, "structure": {"cell": {"a": 6.629, "b": 5.717, "c": 7.536, "alpha": 79.25, "beta": 113.58, "gamma": 105.07}, "sites": [["Rb", "1a", 0, 0, 0], ["Ag", "1a", 0.6852, 0.1903, 0.3149], ["Au", "1a", 0.366, 0.1886, 0.6144], ["Cl", "1a", 0.0265, -0.0582, 0.5983], ["Cl", "1a", -0.0291, 0.4389, 0.2075], ["Cl", "1a", 0.3994, -0.0775, 0.4352], ["Cl", "1a", 0.3394, 0.4487, 0.7969], ["Cl", "1a", 0.5361, -0.0945, 0.0692], ["Cl", "1a", 0.7066, 0.4191, 0.6047]], "relaxed_in": "r²SCAN+rVV10", "before_relaxation": {"source": "a calculated one from the Alexandria database", "space_group": "P1", "cell": {"a": 6.251, "b": 6.86, "c": 8.002, "alpha": 91.86, "beta": 103.1, "gamma": 108.06}, "sites": [["Rb", "1a", 0, 0, 0], ["Ag", "1a", 0.6995, 0.4411, 0.3296], ["Au", "1a", 0.3585, 0.5021, 0.6319], ["Cl", "1a", 0.0067, 0.3015, 0.6738], ["Cl", "1a", 0.0484, 0.656, 0.2689], ["Cl", "1a", 0.3486, 0.238, 0.4313], ["Cl", "1a", 0.3957, 0.7586, 0.8408], ["Cl", "1a", 0.593, 0.1944, 0.0788], ["Cl", "1a", 0.7058, 0.7026, 0.5722]]}}, "notes_on_the_results": {"notes": ["DFT reaches this structure both by itself and after a learned potential has taken the relaxation's first steps. No distortion of lower symmetry was looked for, except any that an order of spins or orbitals brings, so the crystal may be unstable against one.", "The crystal's relaxation moved far from the starting structure.", "Through its 5 Cl, Ag shares an edge with 1 Au, and a corner with 1 Au. Through its 4 Cl, Au shares an edge with 1 Ag, and a corner with 1 Ag. That count leaves out Rb."], "on_the_method": {"known_error": "On compounds with a large volume per atom in our tests, it missed measured formation enthalpies by 0.06 eV per atom and volumes by 1.7% on average. Its competing phases and elements may have used any of our builds. Put on one zero, their energies agreed within 0.13 meV per atom in nine of ten, but about one magnetic run in fifty ended in another state."}}, "run_times": {"relaxation_and_ground_state": ["The learned potential PET-MAD, first guess at the structure, which DFT may not use (9 atoms): 12 s on 4 vCPUs (AMD EPYC).", "r²SCAN+rVV10 single point, 2 runs (9 atoms): 26 s (60 k-points, light settings) and 45 s (36 k-points, spin-polarised) on 4 vCPUs (Intel Xeon).", "r²SCAN+rVV10 single point, 24 runs (spin-polarised): from 8 s (9 atoms, 64 k-points, light settings) to 77 s (18 atoms, 90 k-points) on 16 vCPUs (Intel Xeon), summing to 9.7 min.", "r²SCAN+rVV10 relaxation, 4 runs (9 atoms, spin-polarised): from 16 s (36 k-points, 2 steps) to 2.2 min (75 k-points, 14 steps) on 16 vCPUs (Intel Xeon), summing to 3.5 min.", "r²SCAN+rVV10 single point with band energies, 3 runs (18 atoms, spin-polarised): from 43 s (32 k-points, bands at 14 k-points) to 3.4 min (90 k-points, bands at 181 k-points) on 16 vCPUs (Intel Xeon), summing to 6.1 min.", "r²SCAN+rVV10+SOC single point with band energies (18 atoms, 32 k-points, bands at 14 k-points): 2.1 min on 16 vCPUs (Intel Xeon).", "Together these used 5.8 vCPU-hours."]}}